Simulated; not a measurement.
{"formula": "ZrS2", "space_group": "P-3m1", "property": "the cohesive energy, and the share of it that comes from correlation", "method": {"name": "AFQMC on cohesion, starting from the crystal as relaxed in r²SCAN+rVV10", "program": "Our DFT code; VASP 6.6.1", "as_run": ["Our DFT code calculated the energy by auxiliary-field quantum Monte Carlo (AFQMC) for the structure that r²SCAN+rVV10 relaxed, in a supercell of 9 atoms at one k-point, with a basis made from PBEsol's orbitals. VASP carried it to the infinite crystal by the random-phase approximation (RPA) on Hartree–Fock orbitals."], "by_quantity": ["cohesive energy: AFQMC"], "in_general": "Auxiliary-field quantum Monte Carlo (AFQMC), without a constraint, in a supercell of up to 168 electrons, carried to the infinite crystal by Hartree–Fock and the random-phase approximation (RPA). It leaves out vibrations and spin–orbit coupling. Our DFT code does the random walk, with harder atomic datasets than a ground state's, at their own cutoff. VASP gives Hartree–Fock and the RPA. Our own scripts choose the supercells, extrapolate in the basis and the k-mesh, and add the parts.", "caveats": ["The error is judged from tests against measurements, the walk's noise and the supercell's shape."]}, "notes": ["Our DFT code calculated the energy by auxiliary-field quantum Monte Carlo (AFQMC) for the structure that r²SCAN+rVV10 relaxed, in a supercell of 9 atoms at one k-point, with a basis made from PBEsol's orbitals. VASP carried it to the infinite crystal by the random-phase approximation (RPA) on Hartree–Fock orbitals.", "The error is judged from tests against measurements, the walk's noise and the supercell's shape. Much of it cancels between two forms of one formula, whose corrections have differed by about 0.02 eV per atom in our runs. The walk had 156 orbitals, and was carried to a complete basis by walking with more for each electron in a cell of 3 atoms."], "caution": "Some of these results are doubtful; see the notes after them.", "values": {"cohesive_energy_by_AFQMC_in_eV_per_atom": 5.85, "correction_by_AFQMC_to_the_cohesive_energy_in_eV_per_atom": 0.01, "share_of_the_cohesive_energy_that_comes_from_correlation_in_%": 36}, "structure": {"cell": {"a": 3.674, "c": 5.86}, "sites": [["Zr", "1a", 0, 0, 0], ["S", "2d", "1/3", "2/3", 0.2462]], "relaxed_in": "r²SCAN+rVV10", "starting_structure": "a calculated one from the Materials Project"}, "notes_on_the_results": {"notes": ["Cohesive energy by AFQMC: 5.85 ± 0.12 eV per atom, from free atoms that are calculated in the same way, without zero-point motion.", "r²SCAN+rVV10 itself gives 5.84 eV per atom, so the correction by AFQMC is 0.01 ± 0.12.", "That correction is no more than its error, so it doesn't settle whether the two methods disagree.", "On the same structure, Hartree–Fock gives 3.77 eV per atom, and with the RPA's correlation on its orbitals it gives 5.35. The walk adds 0.50 to that, since at a complete basis the RPA overstates the free atoms' correlation more than the crystal's. So correlation gives 36 ± 1% of the cohesive energy.", "All of these leave out spin–orbit coupling, which lowers a free atom of Zr. That would make a measured cohesive energy lower by up to about 0.03 eV per atom, which the error doesn't include.", "In the walk of a free atom of Zr, our DFT code warned that another state lies near, and the error allows 0.3 eV for each such atom."], "on_the_method": {"uncertainty_of_the_calculation": {"cohesive energy": "0.12 eV per atom"}}}, "run_times": {"this_calculation": ["Our DFT code, PBEsol ground state (3 atoms, 48 k-points): 2 s on 4 vCPUs (Intel Xeon).", "Our DFT code, free-projection AFQMC energy with its PBEsol orbitals, 4 runs (1 k-point): from 28 s (3 atoms, 16 correlated electrons, 52 orbitals, statistical error of 1.3 meV per atom) to 7.6 min (9 atoms, 48 correlated electrons, 156 orbitals, statistical error of 1.1 meV per atom) on 16 vCPUs (Intel Xeon), summing to 13 min."]}}